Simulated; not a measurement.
{"formula": "Mg2OSe", "space_group": "Pmmn", "property": "Seebeck coefficient against doping and temperature", "of": {"carriers": "holes"}, "method": {"name": "Boltzmann equation at a constant relaxation time, on HSE06's bands with spin–orbit coupling, as our own script fitted them to its levels and r²SCAN's", "program": "The DFT code and BoltzTraP2 26.3.1", "known_error": "In our only tests with gaps over 1 eV in r²SCAN, on three oxides and TiCoSb, whose gaps reach 2.2 eV, it fell short of all 14 measured coefficients, typically by a third. Our checks add no k-points between the lines that a note describes, so a value can occasionally be off by several times what they show, above all where many bands cross near an edge, as in a supercell."}, "notes": ["Each mass is that of one parabolic band with as many holes and the same conductivity or Seebeck coefficient.", "While one sign of carrier conducts, the coefficient depends on how the relaxation time changes with energy, and not on its length. The second set of values has scattering in proportion to the density of states, which in doped crystals missed measurements by more, nearly always falling short, and sometimes had the wrong sign.", "The highest power factor is sought among the dopings of 10¹⁷ to 10²¹ per cm³ that give the coefficient the carriers' own sign, and leave the Fermi level within 0.5 eV of the gap.", "Doping only moves the Fermi level in the static crystal's bands, which is crude at 10²¹ per cm³. Phonon drag and polarons are left out, and whether the crystal can be so doped or so heated isn't calculated.", "The remaining notes are on the crystal's structure and ground state.", "The gap in r²SCAN is typically 20 to 30% too narrow, by our tests."], "caution": "Some of these results are doubtful; see the notes after them.", "structure": {"origin_choice": 2, "cell": {"a": 3.684, "b": 4.047, "c": 8.092}, "sites": [["Mg", "2a", 0.25, 0.25, 0.1697], ["Mg", "2b", 0.25, 0.75, 0.4538], ["O", "2a", 0.25, 0.25, 0.4237], ["Se", "2a", 0.25, 0.25, 0.8339]], "relaxed_in": "r²SCAN", "starting_structure": "a calculated one from the Alexandria database"}, "values": {"net_doping_per_cm3": [1e+18, 1e+19, 1e+20, 1e+21], "seebeck_coefficient_microvolt_per_K": {"300 K": [611, 413, 217, 44], "600 K": [670, 472, 273, 79], "900 K": [701, 502, 304, 106]}, "seebeck_coefficient_with_scattering_by_density_of_states_microvolt_per_K": {"300 K": [590, 393, 205, 45], "600 K": [664, 465, 268, 74], "900 K": [692, 494, 295, 90]}, "seebeck_coefficient_by_axis_microvolt_per_K": {"a": {"300 K": [611, 413, 217, 44], "600 K": [670, 471, 273, 78], "900 K": [700, 501, 303, 104]}, "b": {"300 K": [632, 434, 238, 61], "600 K": [697, 499, 300, 106], "900 K": [738, 539, 341, 149]}, "c": {"300 K": [null, null, null, null], "600 K": [null, null, null, null], "900 K": [null, null, null, null]}}, "conductivity_over_relaxation_time_1e18_per_ohm_m_s": {"300 K": [0.046, 0.46, 4.6, 42], "600 K": [0.044, 0.44, 4.4, 40], "900 K": [0.042, 0.42, 4.1, 37]}, "conductivity_over_relaxation_time_by_axis_1e18_per_ohm_m_s": {"a": {"300 K": [0.13, 1.3, 13, 120], "600 K": [0.13, 1.3, 13, 120], "900 K": [0.12, 1.2, 12, 110]}, "b": {"300 K": [0.0029, 0.029, 0.3, 3.9], "600 K": [0.0034, 0.034, 0.35, 4.0], "900 K": [0.0037, 0.037, 0.37, 4.1]}, "c": {"300 K": [null, null, null, null], "600 K": [null, null, null, null], "900 K": [null, null, null, null]}}, "fermi_level_below_the_valence_band_top_eV": {"300 K": [-0.12, -0.06, 0.01, 0.16], "600 K": [-0.29, -0.17, -0.04, 0.15], "900 K": [-0.47, -0.3, -0.11, 0.14]}, "conductivity_mass_in_electron_masses": {"300 K": [0.61, 0.61, 0.61, 0.67], "600 K": [0.64, 0.64, 0.64, 0.7], "900 K": [0.68, 0.68, 0.68, 0.76]}, "seebeck_mass_in_electron_masses": {"300 K": [2.5, 2.5, 2.4, 1.5], "600 K": [2.0, 2.0, 1.9, 1.4], "900 K": [1.7, 1.7, 1.6, 1.3]}, "highest_power_factor_over_relaxation_time_1e10_W_per_m_K2_s": {"300 K": 23, "600 K": 41, "900 K": 54}, "doping_at_that_power_factor_per_cm3": {"300 K": 2e+20, "600 K": 3e+20, "900 K": 4e+20}, "seebeck_coefficient_at_that_power_factor_microvolt_per_K": {"300 K": 166, "600 K": 174, "900 K": 181}, "gap_of_these_bands_eV": 3.54}, "ground_state": {"method": "r²SCAN", "program": "dft", "energy_above_hull_meV_per_atom": 71, "magnetic_order": "none"}, "notes_on_the_results": {"notes": ["The bands are r²SCAN's, corrected by a fit to HSE06's own levels at 61 k-points. Near the edges the fit misses a point that is left out of it by about 1 meV, on average.", "The bands have a gap of 3.54 eV, against a gap of 3.33 eV in r²SCAN with spin–orbit coupling.", "Within 0.3 eV of their top, the valence bands have maxima at the zone-boundary point k = (0, 0, 0.5) (one valley). Here k is in the reciprocal axes of the conventional cell. Valleys with a barrier of under 15 meV between them count as one. Where two bands cross, the interpolation can make the crossing look like a valley.", "The sums count the calculated bands' states within 1.2 eV of the band edges, with BoltzTraP2's limit on the Fermi function's argument (fd._FD_XMAX) set to 60. For the second set, our script finds the mean squared velocity at each energy in bins of 0.005 meV, on up to eight randomly shifted k-meshes.", "BoltzTraP2 interpolated the bands from 564 k-points that symmetry leaves distinct, and misses further points near the edges by about 2 meV. The crystal's lattice planes lie up to 8.1 Å apart, so each k-point near a band edge was put on a line of 16 across the zone, at right angles to those planes. As a check, the sums were repeated with lines of half as many, and with a Fourier series that is smoother from one line to the next, each time with other random shifts. That changes the given tables of Seebeck coefficients and conductivities by 1% or less, with a coefficient's size taken as at least 86 μV/K and at most 500. The values along an axis are null wherever it conducts under 2% as well as the best, since the fit's errors of a few meV can exceed the bands' own dispersion along it.", "The values without an axis are for grains of all orientations side by side. It can conduct under 5% as well along b and along c as it does at best, so the coefficient there is of little use."]}, "run_times": {"this_property": ["r²SCAN+SOC single point with band energies, 4 runs (8 atoms, 72 k-points): from 12 s (bands at 69 k-points) to 16 s (bands at 128 k-points) on 16 vCPUs (AMD EPYC), summing to 54 s.", "r²SCAN+SOC single point with band energies, 2 runs (8 atoms, 72 k-points): 16 s (bands at 10 k-points) and 18 s (bands at 14 k-points) on 4 vCPUs (AMD EPYC).", "Gaussian-process model of a hybrid's correction to the bands, 3 runs: 1 to 2 s each on 4 vCPUs (AMD EPYC), summing to 4 s.", "HSE06+SOC single point with band energies, 2 runs (8 atoms, 32 k-points, light settings): 40 s (bands at 27 k-points) and 40 s (bands at 20 k-points) on 16 vCPUs (AMD EPYC).", "r²SCAN+SOC single point with band energies, 2 runs (8 atoms, 72 k-points, bands at 101 k-points): 11 s each on 16 vCPUs (Intel Xeon).", "BoltzTraP2, band interpolation and Boltzmann transport, 3 runs (8 atoms, 6 bands): from 16 s to 19 s (both of those: 564 irreducible k-points) on 4 vCPUs (AMD EPYC), summing to 54 s.", "BoltzTraP2, band interpolation and search for valleys (8 atoms, 6 bands, 368 irreducible k-points): 5 s on 4 vCPUs (AMD EPYC).", "Together these used 48 vCPU-minutes."]}}